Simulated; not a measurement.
{"formula": "TcBr2", "space_group": "C2/m", "property": "orbital make-up of the electronic states", "method": {"name": "r²SCAN+rVV10, with Löwdin's projections of the states", "program": "our DFT code", "known_error": "In our tests on 61 crystals, our DFT code and VASP agreed within 0.05 eV on a centre and 1 point on a share nine times in ten, but another choice of orbitals often changes a share by 10 to 60% of itself, and typically moves a centre by 0.1 eV, or by 0.3 for an early metal's d and 0.7 for a metal's p."}, "notes": ["Our DFT code projects the states on free atoms' orbitals, made orthogonal by Löwdin's method, and our own script averages over energy, so counts and shares are approximate.", "A shell's centre is the mean energy of the middle 80% of its filled states, over all its element's atoms, and its marks are the means around their 10% and 90% points. Its count includes its share of the bonds, so a formally empty shell has one too.", "Energies are from the valence-band top, and states are counted down to −12 eV, or −17 for Br 4p. A shell may have gaps between its marks, so its centre is a mean and needn't be a level. Weight in a distant band can pull a mark far out, and the centre too.", "The shares of the highest filled and the lowest empty state are means over any states that are degenerate with them. Those within 0.3 eV can differ, since a flatter band nearby can outweigh that state.", "The rest of the states lies in shells that aren't named, such as most elements' outer s, or in no orbital, as between the atoms. Most metals' empty p shells aren't projected on, so their neighbours' counts and shares take in part of that weight.", "These states are calculated without spin–orbit coupling, which would split Br 4p."], "caution": "The crystal's structure or ground state is in some doubt; see the notes after the results.", "values": {"filled_shells": {"Tc 4d": {"electrons_per_atom": 5.9, "centre_eV": -3.15, "lower_mark_eV": -5.6, "upper_mark_eV": -0.5}, "Br 4p": {"electrons_per_atom": 5.3, "centre_eV": -4.31, "lower_mark_eV": -6.0, "upper_mark_eV": -2.5}}, "shares_within_0.3_eV_of_the_valence_band_top_percent": {"Tc 4d": 94, "Br 4p": 4, "the rest": 2}, "shares_within_0.3_eV_of_the_conduction_band_bottom_percent": {"Tc 4d": 70, "Br 4p": 22, "the rest": 9}, "shares_of_the_highest_filled_state_percent": {"Tc 4d": 96, "Br 4p": 2, "the rest": 2}, "shares_of_the_lowest_empty_state_percent": {"Tc 4d": 65, "Br 4p": 28, "the rest": 7}}, "structure": {"cell": {"a": 13.127, "b": 3.603, "c": 7.276, "beta": 110.21}, "sites": [["Tc", "4i", 0.014, 0, 0.152], ["Br", "4i", 0.3448, 0, 0.7115], ["Br", "4i", 0.3897, 0, 0.2018]], "relaxed_in": "r²SCAN+rVV10", "starting_structure": "a calculated one from the Alexandria database"}, "ground_state": {"method": "r²SCAN+rVV10", "program": "our DFT code", "energy_above_hull_meV_per_atom": 24, "magnetic_order": "none"}, "notes_on_the_results": {"notes": ["The remaining notes are on the crystal's structure and ground state.", "At its size, the gap in r²SCAN+rVV10 is typically 20 to 40% too narrow, by our tests, and can be under half the real one."]}, "run_times": {"this_property": ["Our DFT code, r²SCAN+rVV10 single point with density of states (6 atoms, 405 k-points, 2,048-point k-mesh for the density of states): 21 s on 16 vCPUs (AMD EPYC)."]}}